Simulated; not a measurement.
{"formula": "ZnAl2Te4", "space_group": "I-4", "property": "relaxed structure and formation energy", "method": {"name": "r²SCAN+rVV10", "program": "our DFT code", "known_error": "On compounds with a large volume per atom in our tests, it missed measured formation enthalpies by 0.06 eV per atom and volumes by 1.7% on average. Its competing phases and elements may have used any of our builds. Put on one zero, their energies agreed within 0.13 meV per atom in nine of ten, but about one magnetic run in fifty ended in another state."}, "notes": ["A learned potential took the relaxation's first steps, and DFT finished it. No distortion of lower symmetry was looked for, except any that an order of spins or orbitals brings, so the crystal may be unstable against one.", "The values with spin–orbit coupling rest on a further run, with no atom moved. All the others leave it out. In our tests on six compounds, our DFT code and VASP differed by 0.01 eV per atom on average in the coupling's effect on the formation energy.", "The hull is built from a list of measured and predicted phases of these elements, in the same method. Most of those were relaxed by a learned potential and then loosely by DFT, which in a few left the potential's cell as it was.", "A label such as Al1 counts that element's sites, in the structure's order.", "The formation energy is relative to hcp Zn, fcc Al and trigonal Te.", "The gap in r²SCAN+rVV10 is typically 20 to 30% too narrow, by our tests.", "With spin–orbit coupling a gap in r²SCAN+rVV10 is usually too narrow, so it needn't be nearer the real one than the gap without."], "structure": {"cell": {"a": 6, "c": 11.829}, "sites": [["Zn", "2a", 0, 0, 0], ["Al", "2b", 0, 0, 0.5], ["Al", "2c", 0, 0.5, 0.25], ["Te", "8g", 0.2349, 0.2617, 0.6328]], "relaxed_in": "r²SCAN+rVV10", "before_relaxation": {"source": "a calculated one from the Materials Project", "space_group": "I-4", "cell": {"a": 6.033, "c": 11.905}, "sites": [["Zn", "2a", 0, 0, 0], ["Al", "2b", 0, 0, 0.5], ["Al", "2c", 0, 0.5, 0.25], ["Te", "8g", 0.2362, 0.2592, 0.6319]]}}, "values": {"formation_energy_eV_per_atom": -0.552, "energy_above_hull_meV_per_atom": 0, "cohesive_energy_eV_per_atom": 3.29, "band_gap_eV": 2.05, "gap_is_direct": false, "least_direct_gap_eV": 2.18, "density_g_per_cm3": 4.91, "volume_Å3_per_atom": 30.41, "magnetic_order": "none", "formation_energy_with_spin_orbit_eV_per_atom": -0.542, "band_gap_with_spin_orbit_eV": 1.78, "least_direct_gap_with_spin_orbit_eV": 1.92, "dimensions_of_bonding": 3, "is_polar": false, "nearest_neighbours_Å": {"Al–Te": 2.63, "Zn–Te": 2.65}, "neighbours": {"Zn": "4 Te at 2.65 Å [ZnTe₄ tetrahedron]", "Al1": "4 Te at 2.63 Å [AlTe₄ tetrahedron]", "Al2": "4 Te at 2.63 Å [AlTe₄ tetrahedron, angles 106 to 116°]", "Te": "2 Al at 2.63 Å and 1 Zn at 2.65 Å"}, "lowest_mixture_of_other_formulas": [{"formula": "Al2Te3", "space_group": "P2_1/c", "share_of_atoms": 0.714, "formation_energy_eV_per_atom": -0.526, "structure_is_from": "the Materials Project"}, {"formula": "ZnTe", "space_group": "F-43m", "share_of_atoms": 0.286, "formation_energy_eV_per_atom": -0.534, "structure_is_from": "the Materials Project"}], "energy_above_that_mixture_meV_per_atom": -24}, "measured": ["Measured at an unlisted temperature: a = 5.916 Å and c = 12.050 Å (Hahn et al., Zeitschrift für anorganische und allgemeine Chemie 279, 241, 1955; COD 1537369). The relaxed volume is 1.0% larger. Only the cell is compared, since that entry's coordinates are uncertain.", "Measured: density 4.95 g/cm³ (defect chalcopyrite, structure uncertain).", "Measured: density 4.95 g/cm³ (defect chalcopyrite (uncertain))."], "notes_on_the_results": {"notes": ["Through its 4 Te, Zn shares corners with 8 Al. Through its 4 Te, each Al shares corners with 4 Zn and 4 Al (Al–Te–Al 106°).", "Learned potentials relaxed some other structures of this formula and put them higher, and DFT didn't calculate them. The nearest is in space group Fd-3m, and is estimated to lie about 75 meV per atom higher.", "The relaxed crystal is itself among the listed phases, one from the Materials Project, and the Materials Project or the COD lists a sample in its space group.", "No moments survive from a start with parallel spins.", "The band gap is indirect, from Γ to the zone-boundary point k = (0, 0, 1). The least direct gap lies at Γ. Here k is in the reciprocal axes of the conventional cell."]}, "run_times": {"relaxation_and_ground_state": ["Our DFT code, r²SCAN+rVV10 single point, 2 runs (7 atoms): 6 s (32 k-points) and 9 s (4×4×4 k-mesh, spin-polarised) on 4 vCPUs.", "Our DFT code, r²SCAN+rVV10 single point (7 atoms, 200 k-points): 4 s on 16 vCPUs (AMD EPYC).", "Our DFT code, r²SCAN+rVV10 relaxation (7 atoms, 4×4×4 k-mesh, 5 steps): 25 s on 4 vCPUs (Intel Xeon).", "Our DFT code, r²SCAN+rVV10 single point with band energies, 2 runs (7 atoms, 4×4×4 k-mesh): 13 s (bands at 41 k-points) and 18 s (bands at 62 k-points) on 4 vCPUs (Intel Xeon).", "Our DFT code, r²SCAN+rVV10+SOC single point with band energies (7 atoms, 32 k-points, bands at 9 k-points): 25 s on 4 vCPUs (Intel Xeon Platinum 8375C).", "Our DFT code, r²SCAN+rVV10+SOC single point with band energies (7 atoms, 32 k-points, with a search for the band edges over many further k-points): 3 s on one H100 GPU.", "Together these used 7.5 vCPU-minutes and 3 s of an H100."]}}